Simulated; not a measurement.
{"material": "amorphous Tm₀.₈Ti₀.₂O₁.₆ on GaN", "family": "amorphous insulators on GaN and silicon carbide", "design": {"channel": "GaN", "host": "Tm", "guest": "Ti", "share": 0.2, "nitrogen": 0}, "what": "one periodic stack of amorphous Tm₀.₈Ti₀.₂O₁.₆ and GaN(0001), with two interfaces", "formula": "Ga120Ti8Tm32H18N120O73", "method": "Quenched from the melt with the learned potential PET-MAD, and partly relaxed in r²SCAN (our DFT code) with the channel's inner planes held. The barriers use this stack's line-up, HSE06 edges for the channel, and dielectric-dependent PBE0 edges for the vibrating glass. The channel is two mirrored halves, whose backs are capped with hydrogen and face each other across a gap.", "check_against_measurements": {"summary": "Barriers for holes were compared with 18 photoemission values from three groups, mostly of simple oxides on GaN. A change of insulator within one group's values was 0.63 eV off, against 1.03 eV for predicting no change, but among the metal oxides alone it was hardly better than predicting no change. Barriers for electrons failed the same check (1.6 eV off, no better than no change), and oxynitrides, the interface's own dipole and the other properties are unchecked.", "properties": {"barrier for holes": {"bar": "missed, with an error in a change of 0.63 eV, where 0.5 was allowed and predicting no change gives 1.03", "least_change_taken_as_resolved": "0.65 eV"}}, "failed": {"barrier for electrons": "an error in a change of 1.63 eV, against a bar of 0.50 and 1.60 for predicting no change"}}, "known_limit": "Against 12 measured cases on GaN and SiC, ten of this method's conduction edges were within about 0.8 eV, as often high as low. MgO's was about 3 eV too low, and that of an oxide of Al and Ti 1.5 eV too high. So a change in the barrier for electrons between insulators was no better than predicting none. Where our DFT code holds a lanthanide's 4f shell in the core, it uses pslibrary's PAW files with an added f projector. That projector was set by agreement with VASP, so a repeat in VASP isn't wholly independent.", "caveats": ["The learned potential treated Tm as Lu. DFT has Tm with its 4f shell in the core, so the edges leave out any 4f levels.", "By our own rule, a cell is partly crystallised if its cations' strongest Bragg peak is over half a perfect crystal's. Glassy ones have 0.15 to 0.4 of it, and some lie between.", "The hybrid's gaps of these glasses can miss those of real films by about 2 eV either way. Silica's is 9.9 eV against a measured 8.9 (Afanas'ev and Stesmans, 2000), and MgO's barriers on GaN are 2.3 eV for holes and 0.1 for electrons, against a measured 1.2 and 2.8 (Supardan and colleagues, 2019)."], "quench_ps": 13.8, "partly_crystallised": false, "strongest_bragg_peak_of_the_cations": 0.376, "barriers_ev": {"electrons": 1.712, "holes": 0.732}, "r2scan_gap_at_one_k_point_ev": 2.288, "largest_force_left_ev_angstrom": 0.08, "structure_from_learned_potential": {"lattice_angstrom": [[9.567, 5.524, 0.0], [-9.567, 5.524, 0.0], [0.0, 0.0, 44.921]], "sites_fractional": [["Ga", 0.9954, 0.5, 0.6222], ["Ga", 0.1631, 0.8388, 0.6224], ["Ga", 0.9959, 0.0022, 0.6241], ["Ga", 0.1623, 0.337, 0.6241], ["Ga", 0.3307, 0.6724, 0.6251], ["Ga", 0.3312, 0.1736, 0.624], ["Ga", 0.4981, 0.5045, 0.6245], ["Ga", 0.6623, 0.8383, 0.6246], ["Ga", 0.4992, 0.0091, 0.6244], ["Ga", 0.6664, 0.3418, 0.6231], ["Ga", 0.8307, 0.6713, 0.6228], ["Ga", 0.8309, 0.1713, 0.6248], ["N", 0.1639, 0.6692, 0.6102], ["N", 0.3325, 0.0067, 0.6099], ["N", 0.1627, 0.1705, 0.6103], ["N", 0.3309, 0.5042, 0.6113], ["N", 0.4961, 0.8394, 0.6107], ["N", 0.4977, 0.3387, 0.6099], ["N", 0.6618, 0.6713, 0.6099], ["N", 0.8296, 0.0044, 0.6105], ["N", 0.6661, 0.1734, 0.6103], ["N", 0.8329, 0.5059, 0.6091], ["N", 0.9961, 0.8374, 0.6092], ["N", 0.9973, 0.3345, 0.6093], ["Ga", 0.1668, 0.6669, 0.5666], ["Ga", 0.3338, 0.0011, 0.5666], ["Ga", 0.1661, 0.1669, 0.5668], ["Ga", 0.3332, 0.5006, 0.5671], ["Ga", 0.4996, 0.8341, 0.567], ["Ga", 0.4995, 0.3339, 0.5665], ["Ga", 0.6657, 0.6672, 0.5666], ["Ga", 0.8329, 0.0006, 0.5669], ["Ga", 0.6668, 0.1673, 0.5668], ["Ga", 0.8333, 0.5007, 0.566], ["Ga", 0.9995, 0.8339, 0.5662], ["Ga", 0.9996, 0.3328, 0.5663], ["N", 0.0, 0.5, 0.5525], ["N", 0.1667, 0.8333, 0.5525], ["N", 0.0, 0.0, 0.5525], ["N", 0.1667, 0.3333, 0.5525], ["N", 0.3333, 0.6667, 0.5525], ["N", 0.3333, 0.1667, 0.5525], ["N", 0.5, 0.5, 0.5525], ["N", 0.6667, 0.8333, 0.5525], ["N", 0.5, 0.0, 0.5525], ["N", 0.6667, 0.3333, 0.5525], ["N", 0.8333, 0.6667, 0.5525], ["N", 0.8333, 0.1667, 0.5525], ["Ga", 0.0, 0.5, 0.509], ["Ga", 0.1667, 0.8333, 0.509], ["Ga", 0.0, 0.0, 0.509], ["Ga", 0.1667, 0.3333, 0.509], ["Ga", 0.3333, 0.6667, 0.509], ["Ga", 0.3333, 0.1667, 0.509], ["Ga", 0.5, 0.5, 0.509], ["Ga", 0.6667, 0.8333, 0.509], ["Ga", 0.5, 0.0, 0.509], ["Ga", 0.6667, 0.3333, 0.509], ["Ga", 0.8333, 0.6667, 0.509], ["Ga", 0.8333, 0.1667, 0.509], ["N", 0.1667, 0.6667, 0.4947], ["N", 0.3333, 1.0, 0.4947], ["N", 0.1667, 0.1667, 0.4947], ["N", 0.3333, 0.5, 0.4947], ["N", 0.5, 0.8333, 0.4947], ["N", 0.5, 0.3333, 0.4947], ["N", 0.6667, 0.6667, 0.4947], ["N", 0.8333, 1.0, 0.4947], ["N", 0.6667, 0.1667, 0.4947], ["N", 0.8333, 0.5, 0.4947], ["N", 0.0, 0.8333, 0.4947], ["N", 1.0, 0.3333, 0.4947], ["Ga", 0.1667, 0.6667, 0.4511], ["Ga", 0.3333, 1.0, 0.4511], ["Ga", 0.1667, 0.1667, 0.4511], ["Ga", 0.3333, 0.5, 0.4511], ["Ga", 0.5, 0.8333, 0.4511], ["Ga", 0.5, 0.3333, 0.4511], ["Ga", 0.6667, 0.6667, 0.4511], ["Ga", 0.8333, 1.0, 0.4511], ["Ga", 0.6667, 0.1667, 0.4511], ["Ga", 0.8333, 0.5, 0.4511], ["Ga", 0.0, 0.8333, 0.4511], ["Ga", 1.0, 0.3333, 0.4511], ["N", 0.0, 0.5, 0.4369], ["N", 0.1667, 0.8333, 0.4369], ["N", 0.0, 0.0, 0.4369], ["N", 0.1667, 0.3333, 0.4369], ["N", 0.3333, 0.6667, 0.4369], ["N", 0.3333, 0.1667, 0.4369], ["N", 0.5, 0.5, 0.4369], ["N", 0.6667, 0.8333, 0.4369], ["N", 0.5, 0.0, 0.4369], ["N", 0.6667, 0.3333, 0.4369], ["N", 0.8333, 0.6667, 0.4369], ["N", 0.8333, 0.1667, 0.4369], ["Ga", 0.0, 0.5, 0.3933], ["Ga", 0.1667, 0.8333, 0.3933], ["Ga", 0.0, 0.0, 0.3933], ["Ga", 0.1667, 0.3333, 0.3933], ["Ga", 0.3333, 0.6667, 0.3933], ["Ga", 0.3333, 0.1667, 0.3933], ["Ga", 0.5, 0.5, 0.3933], ["Ga", 0.6667, 0.8333, 0.3933], ["Ga", 0.5, 0.0, 0.3933], ["Ga", 0.6667, 0.3333, 0.3933], ["Ga", 0.8333, 0.6667, 0.3933], ["Ga", 0.8333, 0.1667, 0.3933], ["N", 0.1667, 0.6667, 0.3791], ["N", 0.3333, 1.0, 0.3791], ["N", 0.1667, 0.1667, 0.3791], ["N", 0.3333, 0.5, 0.3791], ["N", 0.5, 0.8333, 0.3791], ["N", 0.5, 0.3333, 0.3791], ["N", 0.6667, 0.6667, 0.3791], ["N", 0.8333, 1.0, 0.3791], ["N", 0.6667, 0.1667, 0.3791], ["N", 0.8333, 0.5, 0.3791], ["N", 0.0, 0.8333, 0.3791], ["N", 1.0, 0.3333, 0.3791], ["H", 0.3333, 1.0, 0.3564], ["H", 0.1667, 0.1667, 0.3564], ["H", 0.3333, 0.5, 0.3564], ["H", 0.5, 0.8333, 0.3564], ["H", 0.6667, 0.6667, 0.3564], ["H", 0.6667, 0.1667, 0.3564], ["H", 0.8333, 0.5, 0.3564], ["H", 0.0, 0.8333, 0.3564], ["H", 1.0, 0.3333, 0.3564], ["Ga", 0.001, 0.502, 0.0011], ["Ga", 0.1708, 0.8367, 0.9984], ["Ga", 0.0029, 0.005, 0.9988], ["Ga", 0.1672, 0.3347, 0.9988], ["Ga", 0.3365, 0.6681, 0.9993], ["Ga", 0.3347, 0.1684, 0.9997], ["Ga", 0.5013, 0.497, 0.9981], ["Ga", 0.6669, 0.8365, 0.996], ["Ga", 0.5027, 0.0021, 0.998], ["Ga", 0.6683, 0.3363, 0.0047], ["Ga", 0.8346, 0.6694, 0.0077], ["Ga", 0.8326, 0.1665, 0.0014], ["N", 0.1689, 0.6687, 0.0134], ["N", 0.3363, 0.0018, 0.0139], ["N", 0.1684, 0.1697, 0.0143], ["N", 0.3364, 0.5009, 0.0132], ["N", 0.5021, 0.8345, 0.0134], ["N", 0.5001, 0.3349, 0.0153], ["N", 0.6661, 0.669, 0.013], ["N", 0.8326, 0.9988, 0.0131], ["N", 0.6667, 0.1665, 0.015], ["N", 0.8378, 0.5048, 0.0165], ["N", 0.0031, 0.837, 0.0136], ["N", 0.9993, 0.334, 0.0146], ["Ga", 0.1678, 0.6675, 0.0574], ["Ga", 0.3346, 0.0007, 0.0572], ["Ga", 0.1673, 0.1676, 0.0575], ["Ga", 0.3335, 0.4999, 0.057], ["Ga", 0.5005, 0.8338, 0.0569], ["Ga", 0.4987, 0.3334, 0.0583], ["Ga", 0.6641, 0.6671, 0.0578], ["Ga", 0.8329, 0.999, 0.0571], ["Ga", 0.666, 0.165, 0.0583], ["Ga", 0.8345, 0.4998, 0.0598], ["Ga", 0.003, 0.8361, 0.0582], ["Ga", 0.0003, 0.3331, 0.0579], ["N", 0.0, 0.5, 0.0721], ["N", 0.1667, 0.8333, 0.0721], ["N", 0.0, 0.0, 0.0721], ["N", 0.1667, 0.3333, 0.0721], ["N", 0.3333, 0.6667, 0.0721], ["N", 0.3333, 0.1667, 0.0721], ["N", 0.5, 0.5, 0.0721], ["N", 0.6667, 0.8333, 0.0721], ["N", 0.5, 0.0, 0.0721], ["N", 0.6667, 0.3333, 0.0721], ["N", 0.8333, 0.6667, 0.0721], ["N", 0.8333, 0.1667, 0.0721], ["Ga", 0.0, 0.5, 0.1156], ["Ga", 0.1667, 0.8333, 0.1156], ["Ga", 0.0, 0.0, 0.1156], ["Ga", 0.1667, 0.3333, 0.1156], ["Ga", 0.3333, 0.6667, 0.1156], ["Ga", 0.3333, 0.1667, 0.1156], ["Ga", 0.5, 0.5, 0.1156], ["Ga", 0.6667, 0.8333, 0.1156], ["Ga", 0.5, 0.0, 0.1156], ["Ga", 0.6667, 0.3333, 0.1156], ["Ga", 0.8333, 0.6667, 0.1156], ["Ga", 0.8333, 0.1667, 0.1156], ["N", 0.1667, 0.6667, 0.1299], ["N", 0.3333, 1.0, 0.1299], ["N", 0.1667, 0.1667, 0.1299], ["N", 0.3333, 0.5, 0.1299], ["N", 0.5, 0.8333, 0.1299], ["N", 0.5, 0.3333, 0.1299], ["N", 0.6667, 0.6667, 0.1299], ["N", 0.8333, 1.0, 0.1299], ["N", 0.6667, 0.1667, 0.1299], ["N", 0.8333, 0.5, 0.1299], ["N", 0.0, 0.8333, 0.1299], ["N", 1.0, 0.3333, 0.1299], ["Ga", 0.1667, 0.6667, 0.1734], ["Ga", 0.3333, 1.0, 0.1734], ["Ga", 0.1667, 0.1667, 0.1734], ["Ga", 0.3333, 0.5, 0.1734], ["Ga", 0.5, 0.8333, 0.1734], ["Ga", 0.5, 0.3333, 0.1734], ["Ga", 0.6667, 0.6667, 0.1734], ["Ga", 0.8333, 1.0, 0.1734], ["Ga", 0.6667, 0.1667, 0.1734], ["Ga", 0.8333, 0.5, 0.1734], ["Ga", 0.0, 0.8333, 0.1734], ["Ga", 1.0, 0.3333, 0.1734], ["N", 0.0, 0.5, 0.1877], ["N", 0.1667, 0.8333, 0.1877], ["N", 0.0, 0.0, 0.1877], ["N", 0.1667, 0.3333, 0.1877], ["N", 0.3333, 0.6667, 0.1877], ["N", 0.3333, 0.1667, 0.1877], ["N", 0.5, 0.5, 0.1877], ["N", 0.6667, 0.8333, 0.1877], ["N", 0.5, 0.0, 0.1877], ["N", 0.6667, 0.3333, 0.1877], ["N", 0.8333, 0.6667, 0.1877], ["N", 0.8333, 0.1667, 0.1877], ["Ga", 0.0, 0.5, 0.2313], ["Ga", 0.1667, 0.8333, 0.2313], ["Ga", 0.0, 0.0, 0.2313], ["Ga", 0.1667, 0.3333, 0.2313], ["Ga", 0.3333, 0.6667, 0.2313], ["Ga", 0.3333, 0.1667, 0.2313], ["Ga", 0.5, 0.5, 0.2313], ["Ga", 0.6667, 0.8333, 0.2313], ["Ga", 0.5, 0.0, 0.2313], ["Ga", 0.6667, 0.3333, 0.2313], ["Ga", 0.8333, 0.6667, 0.2313], ["Ga", 0.8333, 0.1667, 0.2313], ["N", 0.1667, 0.6667, 0.2455], ["N", 0.3333, 1.0, 0.2455], ["N", 0.1667, 0.1667, 0.2455], ["N", 0.3333, 0.5, 0.2455], ["N", 0.5, 0.8333, 0.2455], ["N", 0.5, 0.3333, 0.2455], ["N", 0.6667, 0.6667, 0.2455], ["N", 0.8333, 1.0, 0.2455], ["N", 0.6667, 0.1667, 0.2455], ["N", 0.8333, 0.5, 0.2455], ["N", 0.0, 0.8333, 0.2455], ["N", 1.0, 0.3333, 0.2455], ["H", 0.3333, 1.0, 0.2682], ["H", 0.1667, 0.1667, 0.2682], ["H", 0.3333, 0.5, 0.2682], ["H", 0.5, 0.8333, 0.2682], ["H", 0.6667, 0.6667, 0.2682], ["H", 0.6667, 0.1667, 0.2682], ["H", 0.8333, 0.5, 0.2682], ["H", 0.0, 0.8333, 0.2682], ["H", 1.0, 0.3333, 0.2682], ["O", 0.4873, 0.8085, 0.904], ["O", 0.8463, 0.4684, 0.7766], ["O", 0.838, 0.2017, 0.666], ["Tm", 0.5256, 0.3185, 0.9351], ["O", 0.31, 0.9575, 0.7798], ["O", 0.2828, 0.3347, 0.7238], ["O", 0.3477, 0.18, 0.9592], ["Tm", 0.3173, 0.0095, 0.6893], ["O", 0.9402, 0.7728, 0.7735], ["O", 0.881, 0.3158, 0.8301], ["O", 0.3174, 0.8768, 0.853], ["O", 0.8595, 0.5393, 0.8736], ["Tm", 0.7086, 0.3004, 0.8066], ["O", 0.1301, 0.6394, 0.8362], ["O", 0.1815, 0.8517, 0.958], ["O", 0.757, 0.1639, 0.7714], ["O", 0.8081, 0.67, 0.6634], ["O", 0.9935, 0.4821, 0.6635], ["O", 0.5013, 0.5061, 0.6673], ["Tm", 0.3142, 0.7989, 0.8086], ["O", 0.9552, 0.34, 0.9116], ["Tm", 0.89, 0.8938, 0.874], ["Tm", 0.1042, 0.7668, 0.8714], ["O", 0.6569, 0.8493, 0.6657], ["O", 0.7184, 0.659, 0.7138], ["Tm", 0.9602, 0.6375, 0.8114], ["Ti", 0.3928, 0.2675, 0.8121], ["O", 0.9886, 0.6454, 0.7244], ["O", 0.1393, 0.4949, 0.7115], ["Ti", 0.8235, 0.3293, 0.9436], ["Tm", 0.417, 0.2611, 0.7421], ["O", 0.4698, 0.7453, 0.833], ["Tm", 0.5916, 0.6417, 0.8192], ["O", 0.1457, 0.3444, 0.9588], ["Tm", 0.4607, 0.0847, 0.865], ["O", 0.5892, 0.608, 0.7696], ["Tm", 0.8141, 0.8493, 0.6912], ["O", 0.4766, 0.1266, 0.7235], ["Tm", 0.1282, 0.6703, 0.6891], ["O", 0.268, 0.2415, 0.7805], ["O", 0.9797, 0.4923, 0.9597], ["Tm", 0.0344, 0.2719, 0.8212], ["Tm", 0.0212, 0.4967, 0.7517], ["O", 0.5354, 0.4204, 0.8921], ["Tm", 0.3064, 0.6433, 0.8675], ["O", 0.5191, 0.2634, 0.7831], ["Tm", 0.1517, 0.5073, 0.9322], ["O", 0.8206, 0.171, 0.9585], ["O", 0.7744, 0.9125, 0.7373], ["Tm", 0.1425, 0.8435, 0.7502], ["O", 0.9853, 0.1142, 0.7747], ["O", 0.6952, 0.3633, 0.9645], ["O", 0.1151, 0.3868, 0.7754], ["Ti", 0.821, 0.109, 0.7412], ["O", 0.1508, 0.3389, 0.6664], ["O", 0.9858, 0.9976, 0.6652], ["O", 0.8415, 0.0103, 0.9036], ["Tm", 0.6603, 0.9924, 0.9233], ["Tm", 0.9307, 0.9286, 0.8009], ["Ti", 0.1366, 0.2595, 0.7563], ["O", 0.162, 0.8428, 0.6628], ["O", 0.2964, 0.8343, 0.7151], ["Tm", 0.4983, 0.6478, 0.9318], ["O", 0.4406, 0.4289, 0.8297], ["O", 0.6998, 0.6888, 0.8631], ["O", 0.489, 0.8321, 0.7711], ["O", 0.3231, 0.5145, 0.9023], ["Tm", 0.66, 0.9636, 0.8343], ["O", 0.9057, 0.0485, 0.8374], ["Tm", 0.0051, 0.1689, 0.9305], ["O", 0.6548, 0.0404, 0.7199], ["Tm", 0.6631, 0.2263, 0.6967], ["O", 0.6242, 0.4013, 0.7198], ["O", 0.191, 0.4039, 0.8496], ["O", 0.6559, 0.8298, 0.955], ["O", 0.4901, 0.6976, 0.7211], ["Tm", 0.1799, 0.0197, 0.9312], ["Ti", 0.6603, 0.5192, 0.6851], ["Tm", 0.7687, 0.5855, 0.7527], ["O", 0.6297, 0.3071, 0.8506], ["O", 0.0369, 0.8755, 0.8983], ["Ti", 0.9876, 0.3409, 0.6879], ["O", 0.1937, 0.0447, 0.7229], ["Ti", 0.6895, 0.5052, 0.8632], ["O", 0.656, 0.0765, 0.873], ["Tm", 0.3383, 0.519, 0.6964], ["O", 0.1864, 0.677, 0.9019], ["O", 0.5179, 0.4931, 0.9571], ["Tm", 0.8114, 0.3056, 0.875], ["Tm", 0.3122, 0.3418, 0.8763], ["O", 0.3215, 0.1607, 0.8436], ["O", 0.6875, 0.2703, 0.9146], ["O", 0.3306, 0.6778, 0.6667], ["Tm", 0.5177, 0.0379, 0.7648], ["O", 0.3645, 0.0364, 0.9072], ["O", 0.0043, 0.1934, 0.72], ["Tm", 0.3413, 0.8526, 0.9315], ["O", 0.1699, 0.1833, 0.904], ["O", 0.7284, 0.5387, 0.82], ["Ti", 0.6013, 0.7707, 0.7558], ["O", 0.3357, 0.665, 0.9572], ["O", 0.5051, 0.0321, 0.6661], ["Tm", 0.4986, 0.8595, 0.6932], ["O", 0.1346, 0.6784, 0.7781], ["O", 0.0192, 0.0233, 0.9586], ["O", 0.5164, 0.9972, 0.9573], ["O", 0.561, 0.0603, 0.8138], ["O", 0.6724, 0.3731, 0.6637], ["O", 0.3174, 0.1768, 0.6648], ["Tm", 0.1465, 0.1609, 0.6902], ["O", 0.8637, 0.3147, 0.7195], ["O", 0.7156, 0.847, 0.7987], ["O", 0.989, 0.8235, 0.8353]]}, "structure_after_r2scan": {"lattice_angstrom": [[9.567, 5.524, 0.0], [-9.567, 5.524, 0.0], [0.0, 0.0, 44.921]], "sites_fractional": [["Ga", 0.9972, 0.4987, 0.6222], ["Ga", 0.1658, 0.8371, 0.623], ["Ga", 0.9977, 0.0021, 0.6235], ["Ga", 0.1635, 0.3336, 0.6243], ["Ga", 0.3328, 0.6702, 0.6257], ["Ga", 0.3317, 0.1704, 0.6247], ["Ga", 0.5006, 0.502, 0.625], ["Ga", 0.6654, 0.8368, 0.6256], ["Ga", 0.5003, 0.007, 0.6256], ["Ga", 0.6674, 0.3395, 0.6226], ["Ga", 0.8343, 0.6707, 0.6225], ["Ga", 0.8316, 0.1686, 0.6249], ["N", 0.1662, 0.6672, 0.6103], ["N", 0.3346, 0.0049, 0.6101], ["N", 0.165, 0.1694, 0.61], ["N", 0.3329, 0.502, 0.6117], ["N", 0.4986, 0.8377, 0.6114], ["N", 0.4981, 0.3363, 0.61], ["N", 0.6642, 0.6696, 0.6103], ["N", 0.8301, 0.0024, 0.6103], ["N", 0.6668, 0.171, 0.6104], ["N", 0.8349, 0.5046, 0.6089], ["N", 0.9994, 0.8369, 0.6092], ["N", 0.9987, 0.3328, 0.6095], ["Ga", 0.1672, 0.6668, 0.5668], ["Ga", 0.3342, 0.0011, 0.5669], ["Ga", 0.1666, 0.167, 0.5668], ["Ga", 0.3334, 0.5003, 0.5674], ["Ga", 0.5, 0.8342, 0.5676], ["Ga", 0.4992, 0.3336, 0.5667], ["Ga", 0.6659, 0.6672, 0.5669], ["Ga", 0.8326, 0.0003, 0.567], ["Ga", 0.6666, 0.1667, 0.567], ["Ga", 0.8337, 0.5007, 0.566], ["Ga", 0.0, 0.834, 0.5663], ["Ga", 0.9997, 0.3326, 0.5664], ["N", 0.0, 0.5, 0.5525], ["N", 0.1667, 0.8333, 0.5525], ["N", 0.0, 0.0, 0.5525], ["N", 0.1667, 0.3333, 0.5525], ["N", 0.3333, 0.6667, 0.5525], ["N", 0.3333, 0.1667, 0.5525], ["N", 0.5, 0.5, 0.5525], ["N", 0.6667, 0.8333, 0.5525], ["N", 0.5, 0.0, 0.5525], ["N", 0.6667, 0.3333, 0.5525], ["N", 0.8333, 0.6667, 0.5525], ["N", 0.8333, 0.1667, 0.5525], ["Ga", 0.0, 0.5, 0.509], ["Ga", 0.1667, 0.8333, 0.509], ["Ga", 0.0, 0.0, 0.509], ["Ga", 0.1667, 0.3333, 0.509], ["Ga", 0.3333, 0.6667, 0.509], ["Ga", 0.3333, 0.1667, 0.509], ["Ga", 0.5, 0.5, 0.509], ["Ga", 0.6667, 0.8333, 0.509], ["Ga", 0.5, 0.0, 0.509], ["Ga", 0.6667, 0.3333, 0.509], ["Ga", 0.8333, 0.6667, 0.509], ["Ga", 0.8333, 0.1667, 0.509], ["N", 0.1667, 0.6667, 0.4947], ["N", 0.3333, 1.0, 0.4947], ["N", 0.1667, 0.1667, 0.4947], ["N", 0.3333, 0.5, 0.4947], ["N", 0.5, 0.8333, 0.4947], ["N", 0.5, 0.3333, 0.4947], ["N", 0.6667, 0.6667, 0.4947], ["N", 0.8333, 1.0, 0.4947], ["N", 0.6667, 0.1667, 0.4947], ["N", 0.8333, 0.5, 0.4947], ["N", 0.0, 0.8333, 0.4947], ["N", 1.0, 0.3333, 0.4947], ["Ga", 0.1667, 0.6667, 0.4511], ["Ga", 0.3333, 1.0, 0.4511], ["Ga", 0.1667, 0.1667, 0.4511], ["Ga", 0.3333, 0.5, 0.4511], ["Ga", 0.5, 0.8333, 0.4511], ["Ga", 0.5, 0.3333, 0.4511], ["Ga", 0.6667, 0.6667, 0.4511], ["Ga", 0.8333, 1.0, 0.4511], ["Ga", 0.6667, 0.1667, 0.4511], ["Ga", 0.8333, 0.5, 0.4511], ["Ga", 0.0, 0.8333, 0.4511], ["Ga", 1.0, 0.3333, 0.4511], ["N", 0.0, 0.5, 0.4369], ["N", 0.1667, 0.8333, 0.4369], ["N", 0.0, 0.0, 0.4369], ["N", 0.1667, 0.3333, 0.4369], ["N", 0.3333, 0.6667, 0.4369], ["N", 0.3333, 0.1667, 0.4369], ["N", 0.5, 0.5, 0.4369], ["N", 0.6667, 0.8333, 0.4369], ["N", 0.5, 0.0, 0.4369], ["N", 0.6667, 0.3333, 0.4369], ["N", 0.8333, 0.6667, 0.4369], ["N", 0.8333, 0.1667, 0.4369], ["Ga", 0.0, 0.5, 0.3933], ["Ga", 0.1667, 0.8333, 0.3933], ["Ga", 0.0, 0.0, 0.3933], ["Ga", 0.1667, 0.3333, 0.3933], ["Ga", 0.3333, 0.6667, 0.3933], ["Ga", 0.3333, 0.1667, 0.3933], ["Ga", 0.5, 0.5, 0.3933], ["Ga", 0.6667, 0.8333, 0.3933], ["Ga", 0.5, 0.0, 0.3933], ["Ga", 0.6667, 0.3333, 0.3933], ["Ga", 0.8333, 0.6667, 0.3933], ["Ga", 0.8333, 0.1667, 0.3933], ["N", 0.1667, 0.6667, 0.3791], ["N", 0.3333, 1.0, 0.3791], ["N", 0.1667, 0.1667, 0.3791], ["N", 0.3333, 0.5, 0.3791], ["N", 0.5, 0.8333, 0.3791], ["N", 0.5, 0.3333, 0.3791], ["N", 0.6667, 0.6667, 0.3791], ["N", 0.8333, 1.0, 0.3791], ["N", 0.6667, 0.1667, 0.3791], ["N", 0.8333, 0.5, 0.3791], ["N", 0.0, 0.8333, 0.3791], ["N", 1.0, 0.3333, 0.3791], ["H", 0.3333, 1.0, 0.3564], ["H", 0.1667, 0.1667, 0.3564], ["H", 0.3333, 0.5, 0.3564], ["H", 0.5, 0.8333, 0.3564], ["H", 0.6667, 0.6667, 0.3564], ["H", 0.6667, 0.1667, 0.3564], ["H", 0.8333, 0.5, 0.3564], ["H", 0.0, 0.8333, 0.3564], ["H", 1.0, 0.3333, 0.3564], ["Ga", 0.001, 0.4973, 0.0008], ["Ga", 0.171, 0.8313, 0.9994], ["Ga", 0.003, 0.0004, 0.9996], ["Ga", 0.1667, 0.3299, 0.9989], ["Ga", 0.3361, 0.6622, 0.9993], ["Ga", 0.3341, 0.1621, 0.9993], ["Ga", 0.5018, 0.4931, 0.9989], ["Ga", 0.6656, 0.8314, 0.9965], ["Ga", 0.5015, 0.9969, 0.9978], ["Ga", 0.6696, 0.3326, 0.0048], ["Ga", 0.8347, 0.6662, 0.0073], ["Ga", 0.8329, 0.1618, 0.0019], ["N", 0.1688, 0.6629, 0.0138], ["N", 0.3364, 0.9976, 0.0143], ["N", 0.1697, 0.166, 0.0144], ["N", 0.3362, 0.4961, 0.0136], ["N", 0.5009, 0.83, 0.0137], ["N", 0.5002, 0.3295, 0.0151], ["N", 0.6663, 0.6651, 0.0136], ["N", 0.8324, 0.9944, 0.0136], ["N", 0.6665, 0.1622, 0.0151], ["N", 0.8384, 0.5021, 0.0164], ["N", 0.0034, 0.8329, 0.0142], ["N", 0.9994, 0.33, 0.0149], ["Ga", 0.1677, 0.6666, 0.0573], ["Ga", 0.3348, 0.0004, 0.0572], ["Ga", 0.1677, 0.1675, 0.0573], ["Ga", 0.3332, 0.4993, 0.057], ["Ga", 0.5, 0.8332, 0.0568], ["Ga", 0.4985, 0.3326, 0.058], ["Ga", 0.6644, 0.6669, 0.0578], ["Ga", 0.8327, 0.9984, 0.0572], ["Ga", 0.6657, 0.1642, 0.0581], ["Ga", 0.8347, 0.4997, 0.0595], ["Ga", 0.0026, 0.8354, 0.0582], ["Ga", 0.0004, 0.3327, 0.0578], ["N", 0.0, 0.5, 0.0721], ["N", 0.1667, 0.8333, 0.0721], ["N", 0.0, 0.0, 0.0721], ["N", 0.1667, 0.3333, 0.0721], ["N", 0.3333, 0.6667, 0.0721], ["N", 0.3333, 0.1667, 0.0721], ["N", 0.5, 0.5, 0.0721], ["N", 0.6667, 0.8333, 0.0721], ["N", 0.5, 0.0, 0.0721], ["N", 0.6667, 0.3333, 0.0721], ["N", 0.8333, 0.6667, 0.0721], ["N", 0.8333, 0.1667, 0.0721], ["Ga", 0.0, 0.5, 0.1156], ["Ga", 0.1667, 0.8333, 0.1156], ["Ga", 0.0, 0.0, 0.1156], ["Ga", 0.1667, 0.3333, 0.1156], ["Ga", 0.3333, 0.6667, 0.1156], ["Ga", 0.3333, 0.1667, 0.1156], ["Ga", 0.5, 0.5, 0.1156], ["Ga", 0.6667, 0.8333, 0.1156], ["Ga", 0.5, 0.0, 0.1156], ["Ga", 0.6667, 0.3333, 0.1156], ["Ga", 0.8333, 0.6667, 0.1156], ["Ga", 0.8333, 0.1667, 0.1156], ["N", 0.1667, 0.6667, 0.1299], ["N", 0.3333, 1.0, 0.1299], ["N", 0.1667, 0.1667, 0.1299], ["N", 0.3333, 0.5, 0.1299], ["N", 0.5, 0.8333, 0.1299], ["N", 0.5, 0.3333, 0.1299], ["N", 0.6667, 0.6667, 0.1299], ["N", 0.8333, 1.0, 0.1299], ["N", 0.6667, 0.1667, 0.1299], ["N", 0.8333, 0.5, 0.1299], ["N", 0.0, 0.8333, 0.1299], ["N", 1.0, 0.3333, 0.1299], ["Ga", 0.1667, 0.6667, 0.1734], ["Ga", 0.3333, 1.0, 0.1734], ["Ga", 0.1667, 0.1667, 0.1734], ["Ga", 0.3333, 0.5, 0.1734], ["Ga", 0.5, 0.8333, 0.1734], ["Ga", 0.5, 0.3333, 0.1734], ["Ga", 0.6667, 0.6667, 0.1734], ["Ga", 0.8333, 1.0, 0.1734], ["Ga", 0.6667, 0.1667, 0.1734], ["Ga", 0.8333, 0.5, 0.1734], ["Ga", 0.0, 0.8333, 0.1734], ["Ga", 1.0, 0.3333, 0.1734], ["N", 0.0, 0.5, 0.1877], ["N", 0.1667, 0.8333, 0.1877], ["N", 0.0, 0.0, 0.1877], ["N", 0.1667, 0.3333, 0.1877], ["N", 0.3333, 0.6667, 0.1877], ["N", 0.3333, 0.1667, 0.1877], ["N", 0.5, 0.5, 0.1877], ["N", 0.6667, 0.8333, 0.1877], ["N", 0.5, 0.0, 0.1877], ["N", 0.6667, 0.3333, 0.1877], ["N", 0.8333, 0.6667, 0.1877], ["N", 0.8333, 0.1667, 0.1877], ["Ga", 0.0, 0.5, 0.2313], ["Ga", 0.1667, 0.8333, 0.2313], ["Ga", 0.0, 0.0, 0.2313], ["Ga", 0.1667, 0.3333, 0.2313], ["Ga", 0.3333, 0.6667, 0.2313], ["Ga", 0.3333, 0.1667, 0.2313], ["Ga", 0.5, 0.5, 0.2313], ["Ga", 0.6667, 0.8333, 0.2313], ["Ga", 0.5, 0.0, 0.2313], ["Ga", 0.6667, 0.3333, 0.2313], ["Ga", 0.8333, 0.6667, 0.2313], ["Ga", 0.8333, 0.1667, 0.2313], ["N", 0.1667, 0.6667, 0.2455], ["N", 0.3333, 1.0, 0.2455], ["N", 0.1667, 0.1667, 0.2455], ["N", 0.3333, 0.5, 0.2455], ["N", 0.5, 0.8333, 0.2455], ["N", 0.5, 0.3333, 0.2455], ["N", 0.6667, 0.6667, 0.2455], ["N", 0.8333, 1.0, 0.2455], ["N", 0.6667, 0.1667, 0.2455], ["N", 0.8333, 0.5, 0.2455], ["N", 0.0, 0.8333, 0.2455], ["N", 1.0, 0.3333, 0.2455], ["H", 0.3333, 1.0, 0.2682], ["H", 0.1667, 0.1667, 0.2682], ["H", 0.3333, 0.5, 0.2682], ["H", 0.5, 0.8333, 0.2682], ["H", 0.6667, 0.6667, 0.2682], ["H", 0.6667, 0.1667, 0.2682], ["H", 0.8333, 0.5, 0.2682], ["H", 0.0, 0.8333, 0.2682], ["H", 1.0, 0.3333, 0.2682], ["O", 0.4885, 0.7941, 0.905], ["O", 0.8518, 0.4564, 0.7762], ["O", 0.838, 0.1956, 0.6659], ["Tm", 0.5285, 0.3099, 0.9366], ["O", 0.3142, 0.9367, 0.7813], ["O", 0.2926, 0.3228, 0.7242], ["O", 0.3488, 0.1612, 0.9588], ["Tm", 0.3196, 0.0065, 0.6913], ["O", 0.9522, 0.761, 0.776], ["O", 0.8951, 0.3193, 0.832], ["O", 0.3562, 0.8634, 0.8497], ["O", 0.8285, 0.4969, 0.8805], ["Tm", 0.7202, 0.2897, 0.8069], ["O", 0.139, 0.6373, 0.8386], ["O", 0.1815, 0.8367, 0.9594], ["O", 0.7819, 0.1587, 0.7719], ["O", 0.8219, 0.6725, 0.6634], ["O", 0.9974, 0.4804, 0.6636], ["O", 0.5094, 0.5035, 0.6676], ["Tm", 0.3226, 0.7716, 0.8059], ["O", 0.9511, 0.3197, 0.9122], ["Tm", 0.8806, 0.8627, 0.8759], ["Tm", 0.1487, 0.7975, 0.8714], ["O", 0.6657, 0.8454, 0.6667], ["O", 0.7241, 0.6577, 0.7138], ["Tm", 0.9683, 0.6222, 0.8134], ["Ti", 0.4021, 0.2459, 0.8136], ["O", 0.9962, 0.6351, 0.7256], ["O", 0.1419, 0.4843, 0.7114], ["Ti", 0.8217, 0.3129, 0.9436], ["Tm", 0.4688, 0.3202, 0.7458], ["O", 0.4681, 0.7081, 0.8309], ["Tm", 0.5939, 0.6119, 0.8177], ["O", 0.1442, 0.3302, 0.959], ["Tm", 0.4675, 0.0671, 0.8648], ["O", 0.5886, 0.5729, 0.7675], ["Tm", 0.8298, 0.85, 0.6917], ["O", 0.4701, 0.145, 0.7252], ["Tm", 0.138, 0.6663, 0.6898], ["O", 0.3032, 0.2614, 0.7812], ["O", 0.98, 0.4766, 0.96], ["Tm", 0.0306, 0.2489, 0.8216], ["Tm", 0.0261, 0.4754, 0.7525], ["O", 0.5252, 0.3942, 0.8937], ["Tm", 0.3032, 0.621, 0.8661], ["O", 0.5286, 0.2446, 0.7841], ["Tm", 0.1486, 0.4912, 0.931], ["O", 0.8204, 0.1587, 0.9596], ["O", 0.7675, 0.9067, 0.7359], ["Tm", 0.1472, 0.832, 0.7511], ["O", 0.0309, 0.1042, 0.7825], ["O", 0.7008, 0.3567, 0.9648], ["O", 0.1174, 0.3688, 0.7772], ["Ti", 0.817, 0.1055, 0.7382], ["O", 0.1509, 0.3309, 0.6666], ["O", 0.9878, 0.0028, 0.664], ["O", 0.8383, 0.9853, 0.906], ["Tm", 0.6592, 0.9824, 0.9226], ["Tm", 0.9314, 0.9075, 0.8038], ["Ti", 0.1491, 0.2455, 0.7588], ["O", 0.1707, 0.8367, 0.663], ["O", 0.3074, 0.8317, 0.7162], ["Tm", 0.4992, 0.6339, 0.9311], ["O", 0.4535, 0.4035, 0.8338], ["O", 0.6918, 0.6646, 0.8633], ["O", 0.5001, 0.8228, 0.7702], ["O", 0.3192, 0.4948, 0.9026], ["Tm", 0.6507, 0.934, 0.8345], ["O", 0.8882, 0.0203, 0.839], ["Tm", 0.0033, 0.1528, 0.9304], ["O", 0.6408, 0.0407, 0.7213], ["Tm", 0.6612, 0.2247, 0.6964], ["O", 0.6603, 0.4096, 0.7185], ["O", 0.1923, 0.3834, 0.8491], ["O", 0.6494, 0.8155, 0.9562], ["O", 0.4876, 0.68, 0.7214], ["Tm", 0.1703, 0.9951, 0.9313], ["Ti", 0.6745, 0.5231, 0.6841], ["Tm", 0.7984, 0.5876, 0.7505], ["O", 0.6238, 0.282, 0.8503], ["O", 0.0255, 0.8437, 0.9006], ["Ti", 0.991, 0.3377, 0.6863], ["O", 0.1486, 0.9902, 0.7189], ["Ti", 0.6768, 0.4768, 0.8642], ["O", 0.6582, 0.057, 0.8733], ["Tm", 0.3399, 0.5057, 0.6959], ["O", 0.1895, 0.6644, 0.9011], ["O", 0.5202, 0.4833, 0.9585], ["Tm", 0.8069, 0.2871, 0.8757], ["Tm", 0.3097, 0.3213, 0.8766], ["O", 0.3151, 0.129, 0.8432], ["O", 0.6754, 0.2333, 0.9164], ["O", 0.3349, 0.6712, 0.6674], ["Tm", 0.5165, 0.0358, 0.7646], ["O", 0.3238, 0.9769, 0.9017], ["O", 0.009, 0.1787, 0.7239], ["Tm", 0.3372, 0.8292, 0.9323], ["O", 0.1665, 0.161, 0.9044], ["O", 0.7387, 0.5188, 0.8218], ["Ti", 0.6061, 0.754, 0.7557], ["O", 0.3315, 0.6467, 0.9576], ["O", 0.5078, 0.0266, 0.6671], ["Tm", 0.5053, 0.851, 0.6947], ["O", 0.1376, 0.6565, 0.7787], ["O", 0.0187, 0.0105, 0.9597], ["O", 0.5119, 0.9854, 0.9575], ["O", 0.5813, 0.0532, 0.8122], ["O", 0.6768, 0.3719, 0.6628], ["O", 0.3165, 0.1695, 0.6652], ["Tm", 0.1467, 0.1508, 0.692], ["O", 0.8657, 0.3008, 0.7186], ["O", 0.714, 0.8165, 0.7968], ["O", 0.9956, 0.8097, 0.838]]}, "definitions": "The barrier for holes is the channel's valence edge less the insulator's, and that for electrons is the insulator's conduction edge less the channel's. By our own rule, the glass's valence edge passes over one filled level for every 20 anions, which in oxides usually puts it 0.2 to 0.7 eV under the highest, and with nitrogen can put it further. Its conduction edge passes over up to as many empty levels that are spread over fewer than ten atoms.", "run_times": ["r²SCAN and HSE06 on the channel's crystal in our DFT code (4 atoms): 11 s on 16 vCPUs (Intel Xeon).", "melt, quench and vibrations of the glass with PET-MAD, 6 runs (104 atoms): 790 to 1,657 s each on 4 vCPUs (AMD EPYC, Intel Xeon).", "r²SCAN relaxation of the glass in our DFT code, 6 runs (104 atoms): 150 to 540 s each on 16 vCPUs (AMD EPYC, Intel Xeon).", "levels of the glass in our DFT code, once with HSE06 and twice with dielectric-dependent PBE0, 6 runs (104 atoms): 313 to 542 s each on 16 vCPUs (AMD EPYC, Intel Xeon).", "melt and quench of the insulator on the channel with PET-MAD, 10 runs (281 atoms): 773 to 3,051 s each on 16 vCPUs (AMD EPYC, Intel Xeon).", "r²SCAN relaxation of the stack in our DFT code, 10 runs (371 atoms): 393 to 1,721 s each on 16 vCPUs (AMD EPYC, Intel Xeon)."]}